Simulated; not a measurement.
{"formula": "PuBr5Cl", "space_group": "Cm", "property": "orbital make-up of the electronic states", "method": {"name": "r²SCAN+rVV10, with Löwdin's projections of the states", "program": "our DFT code", "known_error": "In our tests on 61 crystals, our DFT code and VASP agreed within 0.05 eV on a centre and 1 point on a share nine times in ten, but another choice of orbitals often changes a share by 10 to 60% of itself, and typically moves a centre by 0.1 eV, or by 0.3 for an early metal's d and 0.7 for a metal's p."}, "notes": ["Our DFT code projects the states on free atoms' orbitals, made orthogonal by Löwdin's method, and our own script averages over energy, so counts and shares are approximate.", "A shell's centre is the mean energy of the middle 80% of its filled states, over all its element's atoms, and its marks are the means around their 10% and 90% points. Its count includes its share of the bonds, so a formally empty shell has one too.", "Energies are from the Fermi level, and states are counted down to −12 eV, or −17 for Pu 6d, Br 4p and Cl 3p. A shell may have gaps between its marks, so its centre is a mean and needn't be a level. Weight in a distant band can pull a mark far out, and the centre too.", "In reality the 5f states of Pu are much changed by spin–orbit coupling and by correlation, which are left out, so their figures are only a rough guide.", "Densities of states are of both spins, and are converged to about 5%, except beside narrow peaks and in dips. Those at the Fermi level are averaged over about 0.1 eV, so beside a steep edge they take in its tail.", "The rest of the states lies in shells that aren't named, such as most elements' outer s, or in no orbital, as between the atoms. Most metals' empty p shells aren't projected on, so their neighbours' counts and shares take in part of that weight.", "The d shell of Pu is wide enough to take in part of the neighbours' states, so its weight in the filled states and at the Fermi level can be too high.", "These states are calculated without spin–orbit coupling, which would split Br 4p.", "The remaining notes are on the crystal's structure and ground state.", "A partly filled 5f shell has several states in r²SCAN, and a calculation can end in one that is up to 0.1 eV per atom above the lowest, with another gap and another ranking of the magnetic orders. An order of the 5f electrons can distort a crystal far more here than it really does: in our tests it strained a cubic one by 3.5%.", "r²SCAN+rVV10 can give a metal moments that are too large, or that the real one lacks, and can choose the wrong order."], "caution": "The crystal's structure or ground state is in some doubt; see the notes after the results.", "values": {"filled_shells": {"Pu 6d": {"electrons_per_atom": 2.3, "centre_eV": null, "lower_mark_eV": null, "upper_mark_eV": -1.1}, "Pu 5f": {"electrons_per_atom": 5.0, "centre_eV": -1.36, "lower_mark_eV": -2.3, "upper_mark_eV": -0.4}, "Br 4p": {"electrons_per_atom": 5.1, "centre_eV": -1.77, "lower_mark_eV": -3.8, "upper_mark_eV": -0.5}, "Cl 3p": {"electrons_per_atom": 5.3, "centre_eV": -2.64, "lower_mark_eV": -4.0, "upper_mark_eV": -1.0}}, "states_at_the_fermi_level_per_eV_per_atom": 0.22, "mean_states_per_eV_per_atom_in_ranges_from_the_fermi_level": {"−1.5 to 0 eV": 1.54, "−0.3 to 0 eV": 0.68, "0 to 0.3 eV": 0.088, "0 to 1.5 eV": 0.38}, "shares_at_the_fermi_level_percent": {"Br 4p": 75, "Pu 5f": 16, "Cl 3p": 5, "Pu 6d": 1, "the rest": 3}, "states_at_the_fermi_level_per_eV_per_atom_of_its_element": {"Pu 6d": 0.015, "Pu 5f": 0.24, "Br 4p": 0.23, "Cl 3p": 0.071}}, "structure": {"cell": {"a": 13.298, "b": 5.283, "c": 14.062, "beta": 106.51}, "sites": [["Pu", "2a", 0, 0, 0], ["Pu", "2a", 0.3491, 0, 0.5237], ["Br", "2a", 0.0245, 0, 0.8092], ["Br", "2a", 0.1945, 0, 0.609], ["Br", "2a", 0.2032, 0, 0.0975], ["Br", "2a", 0.4903, 0, 0.4239], ["Br", "2a", 0.5163, 0, 0.7027], ["Br", "2a", 0.9406, 0, 0.164], ["Br", "4b", 0.2101, 0.2484, 0.3444], ["Br", "4b", 0.2971, 0.2525, 0.8831], ["Cl", "2a", 0.5425, 0, 0.9927], ["Cl", "2a", 0.8774, 0, 0.5607]], "relaxed_in": "r²SCAN+rVV10", "starting_structure": "a calculated one from the Alexandria database"}, "ground_state": {"method": "r²SCAN+rVV10", "program": "our DFT code", "energy_above_hull_meV_per_atom": 130, "magnetic_order": "antiferromagnetic"}, "notes_on_the_results": {"notes": ["Part of Pu 6d lies far down, among the s bands, which pull its lower mark down to −14.5 eV, and can pull its centre too, which comes out at −4.88 eV, so neither is given as a value.", "Within 1.5 eV of the Fermi level the density of states, per eV and atom and averaged over about 0.1 eV, is highest (2.05) at −1.10 eV. Within 1.5 eV of the Fermi level it is lowest (0.056) at the upper end of that range.", "The remaining notes are on the crystal's structure and ground state.", "The crystal's relaxation began in space group Imm2 with 7 atoms in the primitive cell, and didn't keep that symmetry.", "The ground state's moments on plutonium are the spins alone, without the orbital moments that spin–orbit coupling brings. The real moments on plutonium, and their order, may be quite different, or they may vanish.", "Against the structure on which the magnetic orders were first compared, the lowest one's relaxation strains the crystal by up to 3.0% and shifts atoms by up to 2.11 Å.", "r²SCAN puts the filled 5f levels of plutonium too high and the empty ones too low, which can close a gap. Such salts are usually insulators, so the real crystal may well have a gap.", "Spin–orbit coupling takes the ground state's density of states at the Fermi level from 0.22 to 0.26 per eV per atom."]}, "run_times": {"this_property": ["Our DFT code, r²SCAN+rVV10 single point with density of states (28 atoms, 7×7×7 k-mesh, 14×14×14 k-mesh for the density of states, spin-polarised): 2.3 h on 16 vCPUs (Intel Xeon)."]}}